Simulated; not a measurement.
{"formula": "Sr3Fe2O7", "space_group": "I4/mmm", "property": "magnetic moments under pressure", "method": {"name": "r²SCAN+U (U = 2.5 eV on Fe), from cells of slightly less and more volume with the shape and atoms relaxed, at 0 K", "program": "dft", "known_error": "In our tests of r²SCAN on three strongly magnetic metals, the net moment's fall with pressure was within 12% of the measured one in two of them, but three times too small in YFe₂, and in 29 crystals whose d ln m/d ln V was 1 or more, another meta-GGA found no magnetic order in half, and typically differed by a factor of two in the rest."}, "notes": ["The remaining notes are on the crystal's structure and ground state.", "r²SCAN+U can choose the wrong magnetic order, or give one to a crystal that really has none."], "caution": "The crystal's structure or ground state is in some doubt; see the notes after the results.", "values": {"log_moment_slope_with_log_volume": 0.19, "hydrostatic_bulk_modulus_GPa": 138}, "structure": {"cell": {"a": 3.847, "c": 20.171}, "sites": [["Sr", "2a", 0, 0, 0], ["Sr", "4e", 0, 0, 0.1833], ["Fe", "4e", 0, 0, 0.4031], ["O", "2b", 0, 0, 0.5], ["O", "4e", 0, 0, 0.307], ["O", "8g", 0, 0.5, 0.0955]], "relaxed_in": "r²SCAN+U (U = 2.5 eV on Fe)", "starting_structure": "a calculated one from the Materials Project"}, "ground_state": {"method": "r²SCAN+U", "program": "dft", "energy_above_hull_meV_per_atom": 0, "magnetic_order": "ferromagnetic", "kind_of_order_is_decided_in_this_method": false}, "notes_on_the_results": {"notes": ["With 2% less and more volume (steps of 0.02 in ln V), and the shape and atoms relaxed, in the same magnetic order, the pressure changes by +2.91 and −2.63 GPa, which is a bulk modulus of 138 GPa. Each 1% of volume changes a by 0.34% and c by 0.32%.", "The integral of the spin density's size, which is 0.71 μB per atom, changes by −0.38% when squeezed and by +0.39% when stretched, so d ln m/d ln V is 0.19. The net moment doesn't change.", "The remaining notes are on the crystal's structure and ground state.", "The magnetic order is undecided, since the lowest states are too close to rank with confidence.", "The Fe ions lie on a symmetry axis and, by a rough count from the net moment, may have their d level partly filled, and no run started from a Jahn–Teller distortion that alternates from ion to ion. So r²SCAN+U could have missed a gap that needs such a distortion, or an order of the orbitals or charges.", "The crystal comes out as a metal with its U, which suits insulators: a U favours moments, and an order of charges or orbitals that would open a gap can be missed."]}, "run_times": {"this_property": ["r²SCAN+U relaxation in a fixed cell, 5 runs (12 atoms, 675 k-points, spin-polarised): from 23 s to 30 s (both of those: 4 steps) on 16 vCPUs (AMD EPYC), summing to 2.2 min."]}}